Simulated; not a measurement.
{"formula": "Mo2Se3S", "space_group": "P3m1", "property": "dielectric response", "method": {"name": "r²SCAN perturbation theory for the field, and r²SCAN+rVV10 finite displacements for the vibrations, at 0 K", "program": "dft"}, "notes": ["In our tests on crystals that have gaps under 1.5 eV and no Pb or Bi, the electronic permittivity was up to 40% off.", "The indices and the reflectance, at normal incidence, hold well below the gap and above the vibrations, and the polarisability is by Clausius and Mossotti's relation. A single permittivity is a mean over directions, and the single index and the reflectance follow from the mean electronic permittivity. The principal indices are listed lowest first, and the birefringence is their spread.", "Tensors have x along a and y in the plane of a and b, and a Born tensor is that of the atom at its site's listed position, with a row for each direction of the field. An element's sites are numbered in the structure's order.", "The listed frequencies are harmonic, at Γ and transverse, with each degenerate set given once. Stability away from Γ wasn't calculated.", "The static permittivity is for a cell that keeps its shape, so it leaves out any part from a piezoelectric strain."], "caution": "Some of these results are doubtful; see the notes after them.", "values": {"static_permittivity": 13.0, "electronic_permittivity": 12.7, "ionic_permittivity": 0.27, "refractive_index": 3.56, "principal_refractive_indices": [2.561, 3.97, 3.97], "birefringence": 1.408, "reflectance_below_the_gap": 0.315, "electronic_polarisability_Å3_per_formula_unit": 22.8, "static_permittivity_tensor": [[16.1, 0, 0], [0, 16.1, 0], [0, 0, 6.62]], "electronic_permittivity_tensor": [[15.8, 0, 0], [0, 15.8, 0], [0, 0, 6.56]], "born_charges_e": [{"site": "Mo1", "mean": -1.04, "tensor": [[-1.22, 0, 0], [0, -1.22, 0], [0, 0, -0.67]]}, {"site": "Mo2", "mean": -1.34, "tensor": [[-1.66, 0, 0], [0, -1.66, 0], [0, 0, -0.71]]}, {"site": "Se1", "mean": 0.7, "tensor": [[0.83, 0, 0], [0, 0.83, 0], [0, 0, 0.43]]}, {"site": "Se2", "mean": 0.63, "tensor": [[0.82, 0, 0], [0, 0.82, 0], [0, 0, 0.25]]}, {"site": "Se3", "mean": 0.75, "tensor": [[0.89, 0, 0], [0, 0.89, 0], [0, 0, 0.46]]}, {"site": "S", "mean": 0.3, "tensor": [[0.33, 0, 0], [0, 0.33, 0], [0, 0, 0.24]]}], "infrared_active_frequencies_cm-1": [26, 46, 170, 206, 246, 290, 294, 347, 357, 437], "permittivity_that_each_adds": [0.0, 0.0, 0.0, 0.06, 0.0, 0.15, 0.0, 0.05, 0.01, 0.0], "other_optical_frequencies_cm-1": [], "highest_polar_longitudinal_frequency_cm-1": 438}, "structure": {"cell": {"a": 3.271, "c": 12.923}, "sites": [["Mo", "1a", 0, 0, 0], ["Mo", "1b", "1/3", "2/3", 0.4902], ["Se", "1a", 0, 0, 0.361], ["Se", "1a", 0, 0, 0.6193], ["Se", "1b", "1/3", "2/3", 0.8699], ["S", "1b", "1/3", "2/3", 0.117]], "relaxed_in": "r²SCAN+rVV10", "starting_structure": "a calculated one from the Open Quantum Materials Database"}, "ground_state": {"method": "r²SCAN+rVV10", "program": "dft", "energy_above_hull_meV_per_atom": 7, "magnetic_order": "none"}, "notes_on_the_results": {"notes": ["The least direct gap is only 1.20 eV in r²SCAN, whose gaps are usually too narrow, so the electronic permittivity and the figures that follow from it may be too large. In our tests r²SCAN's ε∞ was 7% above measurement in GaAs, but 29% in Cu₂O, whose band edge has d states.", "Of the 0.27 that the ions add to the mean permittivity, 0.15 comes from the vibration at 290 cm⁻¹ (kinetic energy 62% Mo and 38% Se), 0.06 from that at 206 cm⁻¹ (57% Se, 28% S and 15% Mo) and 0.05 from that at 347 cm⁻¹ (57% S and 39% Mo). The polar vibrations' mean frequency, weighted by what each adds and taken over inverse squares, is 273 cm⁻¹. That leaves out those under 206 cm⁻¹, which together add under 0.01.", "The lowest optical vibration's kinetic energy is 49% Se and 42% Mo, and the highest one's 66% S and 32% Mo.", "The remaining notes are on the crystal's structure and ground state.", "At its size, the gap in r²SCAN+rVV10 is typically 20 to 40% too narrow, by our tests, and can be under half the real one."], "on_the_method": {"known_error": "In our tests against measurements, in r²SCAN, electronic permittivities over 5, in transition metals' compounds, were typically 16% too high (12 crystals), and static ones under 20 in those compounds were 13% off (10, mostly measured at room temperature)."}}, "run_times": {"this_property": ["r²SCAN+rVV10 finite-difference Γ-point phonons with their ground state (6 atoms, 225 k-points): 26 s on 16 vCPUs (AMD EPYC).", "r²SCAN DFPT permittivity and Born charges with their ground state (6 atoms, 225 k-points, 225-point k-mesh for the density and further k-points of its own for the field's response): 12 s on 16 vCPUs (AMD EPYC).", "Together these used 10 vCPU-minutes."]}}